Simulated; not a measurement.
{"formula": "CaMnOS", "space_group": "P6_3mc", "property": "relaxed structure and formation energy", "method": {"name": "r²SCAN", "program": "dft", "known_error": "On compounds other than oxides and halides in our tests, it missed measured formation enthalpies by 0.06 eV per atom and volumes by 1.6% on average. Its competing phases and elements may have used any of our builds. Put on one zero, their energies agreed within 0.13 meV per atom in nine of ten, but about one magnetic run in fifty ended in another state."}, "notes": ["A learned potential took the relaxation's first steps, and DFT finished it. No distortion of lower symmetry was looked for, except any that an order of spins or orbitals brings, so the crystal may be unstable against one.", "The hull is built from a list of measured and predicted phases of these elements, in the same method. Most of those were relaxed by a learned potential and then loosely by DFT, which in a few left the potential's cell as it was.", "In our tests the cohesive energies of 22 transition metals missed by 0.4 eV per atom on average, and a compound carries its elements' errors in proportion.", "Our list of phases has no other structure of this formula, so none was compared.", "Its gap is called direct or indirect in the zone of the magnetic cell, which is 4 times as large as the crystal's primitive cell and folds its bands.", "r²SCAN can choose the wrong magnetic order, or give one to a crystal that really has none."], "caution": "Some of these results are doubtful; see the notes after them.", "structure": {"cell": {"a": 3.767, "c": 11.571}, "sites": [["Ca", "2b", "1/3", "2/3", 0], ["Mn", "2a", 0, 0, 0.2322], ["O", "2a", 0, 0, 0.0656], ["S", "2b", "1/3", "2/3", 0.3215]], "relaxed_in": "r²SCAN", "before_relaxation": {"source": "a calculated one from the Open Quantum Materials Database", "space_group": "P6_3mc", "cell": {"a": 3.808, "c": 11.765}, "sites": [["Ca", "2b", "1/3", "2/3", 0], ["Mn", "2a", 0, 0, 0.233], ["O", "2a", 0, 0, 0.0655], ["S", "2b", "1/3", "2/3", 0.3275]]}}, "values": {"formation_energy_eV_per_atom": -2.191, "energy_above_hull_meV_per_atom": 0, "cohesive_energy_eV_per_atom": 4.97, "band_gap_eV": 2.48, "gap_is_direct": false, "least_direct_gap_eV": 2.55, "density_g_per_cm3": 3.34, "volume_Å3_per_atom": 17.78, "magnetic_order": "antiferromagnetic", "kind_of_order_is_decided_in_this_method": true, "net_moment_μB_per_formula_unit": 0.0, "dimensions_of_bonding": 3, "is_polar": true, "nearest_neighbours_Å": {"Mn–O": 1.93, "Ca–O": 2.3, "Mn–S": 2.41}, "neighbours": {"Ca": "3 O at 2.30 Å and 3 S at 3.00 Å [CaO₃S₃ octahedron, angles 78 to 110°]", "Mn": "1 O at 1.93 Å and 3 S at 2.41 Å [MnOS₃ tetrahedron, angles 103 to 115°]", "O": "1 Mn at 1.93 Å and 3 Ca at 2.30 Å", "S": "3 Mn at 2.41 Å and 3 Ca at 3.00 Å"}, "shortest_distances_of_other_pairs_Å": {"Ca–Mn": 3.46, "Ca–Ca": 3.77, "Mn–Mn": 3.77}, "lowest_mixture_of_other_formulas": [{"formula": "CaS", "space_group": "Fm-3m", "share_of_atoms": 0.5, "formation_energy_eV_per_atom": -2.461, "structure_is_from": "the Materials Project"}, {"formula": "MnO", "space_group": "I-4m2", "share_of_atoms": 0.5, "formation_energy_eV_per_atom": -1.911, "structure_is_from": "our own calculations"}], "energy_above_that_mixture_meV_per_atom": -5}, "notes_on_the_results": {"notes": ["Through its 3 O and 3 S, Ca shares edges with 6 Ca and 3 Mn, and corners with 6 Mn. Through its 1 O and 3 S, Mn shares edges with 3 Ca, and corners with 6 Ca and 6 Mn (Mn–S–Mn 103°).", "The formation energy is relative to fcc Ca, antiferromagnetic δ-Mn (lower in r²SCAN than its usual form), O₂ molecules and orthorhombic S₈.", "The MnO in the mixture lies 37 meV per atom below its usual form, which is in space group Fm-3m (COD 9006658).", "A non-collinear magnetic order, of which none was calculated, is likely to be lower.", "In its magnetic order, a distortion shifts atoms by up to 0.03 Å, which is averaged out in the structure that is given.", "Without a U, the gap in r²SCAN of a compound with moments on an open d shell can be several times too narrow."]}, "run_times": {"relaxation_and_ground_state": ["The learned potential PET-OMat, first guess at the structure, which DFT may not use (8 atoms): 7 s on 4 vCPUs (Intel Xeon).", "r²SCAN single point, 9 runs (spin-polarised): from 10 s (8 atoms, 72 k-points, light settings) to 31 s (8 atoms, 400 k-points) on 4 vCPUs (Intel Xeon), summing to 2.7 min.", "r²SCAN single point, 6 runs (spin-polarised): from 11 s (32 atoms, 24 k-points, light settings) to 54 s (32 atoms, 144 k-points) on 16 vCPUs, summing to 2.5 min.", "r²SCAN relaxation (8 atoms, 72 k-points, spin-polarised, 6 steps): 25 s on 4 vCPUs (Intel Xeon).", "r²SCAN relaxation, 2 runs (spin-polarised): 11 s (16 atoms, 30 k-points, 5 steps) and 16 s (32 atoms, 18 k-points, 6 steps) on 16 vCPUs.", "r²SCAN single point with band energies, 3 runs (32 atoms, 144 k-points, spin-polarised): from 51 s (bands at 13 k-points) to 87 s (bands at 26 k-points) on 16 vCPUs, summing to 3.4 min.", "Together these used 1.9 vCPU-hours."]}}